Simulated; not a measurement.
{"formula": "Sr2PbI6", "space_group": "C2/m", "property": "orbital make-up of the electronic states", "method": {"name": "r²SCAN+rVV10, with Löwdin's projections of the states", "program": "our DFT code", "known_error": "In our tests on 61 crystals, our DFT code and VASP agreed within 0.05 eV on a centre and 1 point on a share nine times in ten, but another choice of orbitals often changes a share by 10 to 60% of itself, and typically moves a centre by 0.1 eV, or by 0.3 for an early metal's d and 0.7 for a metal's p."}, "notes": ["Our DFT code projects the states on free atoms' orbitals, made orthogonal by Löwdin's method, and our own script averages over energy, so counts and shares are approximate.", "A shell's centre is the mean energy of the middle 80% of its filled states, over all its element's atoms, and its marks are the means around their 10% and 90% points. Its count includes its share of the bonds, so a formally empty shell has one too.", "Energies are from the valence-band top, and states are counted down to −17 eV. A shell may have gaps between its marks, so its centre is a mean and needn't be a level. Weight in a distant band can pull a mark far out, and the centre too.", "The shares of the highest filled and the lowest empty state are means over any states that are degenerate with them. Those within 0.3 eV can differ, since a flatter band nearby can outweigh that state.", "The rest of the states lies in shells that aren't named, such as most elements' outer s, or in no orbital, as between the atoms. Most metals' empty p shells aren't projected on, so their neighbours' counts and shares take in part of that weight.", "The empty d shell of Sr is projected on for the shares, and not for the counts.", "The d shell of Sr is wide enough to take in part of the neighbours' states, so its weight in the filled states can be too high.", "These states are calculated without spin–orbit coupling, which would split I 5p and Pb 6p.", "The remaining notes are on the crystal's structure and ground state.", "Without spin–orbit coupling, the gap in r²SCAN+rVV10 of a halide of Tl or Pb is typically about 10% too narrow.", "With spin–orbit coupling a gap in r²SCAN+rVV10 is usually too narrow, so it needn't be nearer the real one than the gap without."], "structure": {"cell": {"a": 19.457, "b": 4.696, "c": 8.848, "beta": 97.9}, "sites": [["Sr", "4i", 0.3339, 0, 0.6708], ["Pb", "2a", 0, 0, 0], ["I", "4i", 0.1676, 0, 0.0717], ["I", "4i", 0.1642, 0, 0.5865], ["I", "4i", 0.5036, 0, 0.7472]], "relaxed_in": "r²SCAN+rVV10", "starting_structure": "a calculated one from the Alexandria database"}, "values": {"filled_shells": {"Pb 6s": {"electrons_per_atom": 2.0, "centre_eV": -6.69, "lower_mark_eV": -8.3, "upper_mark_eV": -1.5}, "Pb 6p": {"electrons_per_atom": 1.6, "centre_eV": null, "lower_mark_eV": null, "upper_mark_eV": -1.4}, "I 5p": {"electrons_per_atom": 5.6, "centre_eV": -1.29, "lower_mark_eV": -2.3, "upper_mark_eV": -0.5}}, "shares_within_0.3_eV_of_the_valence_band_top_percent": {"I 5p": 83, "Pb 6s": 12, "Sr 4d": 4, "the rest": 1}, "shares_within_0.3_eV_of_the_conduction_band_bottom_percent": {"Pb 6p": 73, "I 5p": 14, "Sr 4d": 1, "the rest": 12}, "shares_of_the_highest_filled_state_percent": {"I 5p": 80, "Pb 6s": 15, "Sr 4d": 4, "the rest": 1}, "shares_of_the_lowest_empty_state_percent": {"Pb 6p": 76, "I 5p": 12, "the rest": 12}}, "ground_state": {"method": "r²SCAN+rVV10", "program": "our DFT code", "energy_above_hull_meV_per_atom": 10, "magnetic_order": "none"}, "notes_on_the_results": {"notes": ["Part of Pb 6p lies far down, among the s bands, which pull its lower mark down to −10.8 eV, and can pull its centre too, which comes out at −2.93 eV, so neither is given as a value."]}, "run_times": {"this_property": ["Our DFT code, r²SCAN+rVV10 single point with density of states, 2 runs (9 atoms, 108 k-points, 1,008-point k-mesh for the density of states): 35 to 71 s each on 16 vCPUs.", "Of these, the runs added for the analysis of the shells (methods run: r²SCAN+rVV10) used 19 vCPU-minutes.", "Of these, the runs added for the analysis of the band edges (methods run: r²SCAN+rVV10) used 9.3 vCPU-minutes.", "A calculation may also rest on runs that weren't added for it."]}}